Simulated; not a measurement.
{"material": "Pnma Co₂Si(100) on Fm-3m HfN(100)", "family": "joints between two conductors", "design": {"substrate": "HfN", "film": "Co2Si", "fit": 1}, "method": "One abrupt interface between two stoichiometric slabs in vacuum, at 0 K, with the film strained to the substrate. Indices are on the axes of each space group's standard setting. Each crystal was relaxed beforehand in r²SCAN+rVV10 in VASP. The learned potential PET-MAD ranked its faces and endings, and with D3 chose the arrangement, and but for magnetic metals and some other magnets set the film's thinning and inner displacements and each slab's far face, which DFT holds as they are. r²SCAN+rVV10 in our DFT code (PAW, 480 eV, dipole correction) relaxed up to 6 Å on each side of the interface, and the same atoms of each slab alone, for up to three pairs of endings. The values are those of the pair with the highest work of separation less the cost of its two cuts, which is the potential's less what the bare slabs gain in DFT.", "check_against_measurements": {"summary": "The works were compared with published values for 30 pairs. The 6 pairs of solid elements, whose values rest on estimated surface energies, were 0.27 J/m² off (root mean square), but the 24 of a metal on a carbide, nitride or boride, mostly measured as liquid drops and then raised by 28% (the median by which the solid metals' calculated surface energies exceed their liquids' measured surface tensions), were 1.3 J/m² too high on average, and their differences hardly beat predicting none (1.15 against 1.26 J/m²). The work functions of 41 faces, nearly all of elements, were 0.31 eV off, and 0.11 eV too low on average. Works between other compounds, and the distance, are unchecked. About a fifth of the library was added after this comparison: most of its magnets, ordered alloys and semimetals, every crystal of over 24 atoms, and those with Pr, Nd or a noble gas.", "properties": {"work of separation": {"bar": "missed, with an error in a change of 1.18 J/m², against a bar of 0.45 and 1.44 for predicting no change", "least_change_taken_as_resolved": "1.45 J/m²"}, "contact potential": {"bar": "missed, with an error in a change of 0.41 eV, against a bar of 0.30 and 0.82 for predicting no change", "least_change_taken_as_resolved": "0.45 eV"}}}, "warnings": ["Co₂Si is taken to have no magnetic order, and so has no spin here, whether or not r²SCAN would give it a moment.", "Nothing tests how far the two crystals would react in time, or whether this interface could be grown. Other faces, endings or oxygen contents can give very different values."], "substrate": {"formula": "HfN", "space_group": "Fm-3m", "lattice_lengths_A": [4.514, 4.514, 4.514], "face": "(100)", "cells_in_the_ending": 1, "outer_planes_before_relaxing": "HfN, HfN at 2.3 Å", "on_the_relaxed_bare_face": "each element's outermost atom lies at a depth of 0.0 Å for N and 0.1 Å for Hf", "bare_work_function_eV": 2.2}, "film": {"formula": "Co2Si", "space_group": "Pnma", "lattice_lengths_A": [4.798, 3.659, 6.982], "face": "(100)", "cells_in_the_ending": 1, "outer_planes_before_relaxing": "Co, Co at 0.4 Å, CoSi at 1.1 Å, CoSi at 1.7 Å", "on_the_relaxed_bare_face": "each element's outermost atom lies at a depth of 0.0 Å for Co and 0.8 Å for Si", "note": "The lattice lengths are the unstrained crystal's, and the bare levels the strained film's.", "bare_work_function_eV": 4.06}, "fit": "2 cells of Co₂Si(100) on 5 of HfN(100), with [010] along [01-3], in 50.9 Å² and 120 atoms; the film is strained by +2.2% and −2.5% in the plane and +0.4% along its normal", "values": {"work_of_separation_J_per_m2": 4.48, "shortest_distance_across_A": 1.9, "contact_potential_eV": 1.86}, "standard_errors": {}, "definitions": {"work_of_separation_J_per_m2": "The energy to part the interface into two relaxed slabs, with the film still strained.", "shortest_distance_across_A": "The shortest distance between an atom of the substrate and one of the film.", "contact_potential_eV": "The film's work function less the substrate's, on the bare faces that join."}, "search": ["the learned potential PET-MAD, with D3's dispersion, relaxed 30 placings of 3 pairs of endings, and has a work of separation of 4.37 J/m² for this one", "HfN ends, before relaxing and in one cell of its face, in HfN, HfN at 2.3 Å", "Co₂Si ends, before relaxing and in one cell of its face, in Co, Co at 0.4 Å, CoSi at 1.1 Å, CoSi at 1.7 Å"], "other_endings": ["in the same DFT with Co₂Si ending in Co, CoSi at 0.7 Å, CoSi at 1.3 Å, Co at 2.0 Å, which ranks 0.67 J/m² behind: contact potential +2.20 eV and work of separation 3.68 J/m², with a bare work function of 4.40 eV for Co₂Si and Co–N nearest across (its joined cell's furthest atom, of Co, moved 0.64 Å)", "in the same DFT with Co₂Si ending in CoSi, CoSi at 0.7 Å, Co at 1.4 Å, Co at 1.8 Å, which ranks 1.30 J/m² behind: contact potential +2.56 eV and work of separation 3.18 J/m², with a bare work function of 4.75 eV for Co₂Si and Co–N nearest across (its joined cell's furthest atom, of Co, moved 0.86 Å)"], "bonding": "shortest distance across 1.90 Å (Co–N, the film's atom first); contacts within 1.17 times their covalent radii and 0.7 Å of both atoms' shortest: Co–N 7.9 per nm² at 1.90–2.18 Å, Co–Hf 15.7 per nm² at 2.48–3.14 Å, Si–Hf 7.9 per nm² at 2.87–2.96 Å", "structure": {"cell_A": [[3.192, 6.384, 0.0], [-6.384, 3.192, 0.0], [0.0, 0.0, 38.4]], "symbols": "Hf N Hf N Hf N Hf N Hf N Hf N Hf N Hf N Hf N Hf N Hf N Hf N Hf N Hf N Hf N Hf N Hf N Hf N Hf N Hf N Hf N Hf N Hf N Hf N Hf N Hf N Hf N Hf N Hf N Hf N Co Si Si Co Co Co Co Si Si Co Co Co Co Si Si Co Co Co Co Si Si Co Co Co Co Si Si Co Co Co Co Si Si Co Co Co Co Si Si Co Co Co Co Si Si Co Co Co Co Si Si Co Co Co Co Si Si Co Co Co", "substrate_atoms": 60, "positions_from_the_learned_potential_A": [[-1.59, 4.79, 7.28], [-3.19, 3.19, 7.08], [-3.19, 3.19, 9.44], [-1.59, 4.79, 9.42], [-1.6, 4.79, 11.69], [-3.19, 3.19, 11.69], [-3.19, 3.19, 13.95], [-1.6, 4.79, 13.95], [-1.58, 4.78, 16.21], [-3.18, 3.19, 16.29], [-3.18, 3.21, 18.66], [-1.56, 4.77, 18.43], [-1.59, 7.98, 7.28], [-3.19, 6.38, 7.08], [-3.19, 6.38, 9.44], [-1.59, 7.98, 9.42], [-1.6, 7.98, 11.69], [-3.19, 6.38, 11.69], [-3.19, 6.38, 13.94], [-1.59, 7.98, 13.94], [-1.6, 7.99, 16.2], [-3.19, 6.37, 16.24], [-3.23, 6.38, 18.53], [-1.61, 7.98, 18.34], [-4.78, 4.79, 7.28], [-6.38, 3.19, 7.08], [-6.38, 3.19, 9.44], [-4.78, 4.79, 9.42], [-4.79, 4.79, 11.69], [0.0, 0.0, 11.69], [-0.0, 0.0, 13.94], [-4.79, 4.79, 13.94], [-4.79, 4.77, 16.2], [-0.01, 0.01, 16.26], [3.13, 6.36, 18.67], [-4.81, 4.75, 18.31], [1.6, 4.79, 7.28], [0.01, 3.19, 7.08], [0.0, 3.19, 9.44], [1.6, 4.79, 9.42], [1.6, 4.79, 11.69], [-0.0, 3.19, 11.69], [-0.01, 3.2, 13.94], [1.6, 4.79, 13.91], [1.59, 4.8, 16.16], [0.0, 3.18, 16.27], [0.07, 3.2, 18.66], [1.6, 4.8, 18.26], [-1.59, 1.6, 7.28], [0.01, 6.38, 7.08], [0.0, 6.38, 9.44], [-1.59, 1.6, 9.42], [-1.6, 1.6, 11.69], [-0.0, 6.38, 11.69], [-0.0, 6.39, 13.94], [-1.59, 1.6, 13.96], [-1.6, 1.6, 16.23], [-0.01, 6.39, 16.28], [-0.02, 6.4, 18.65], [-1.59, 1.62, 18.42], [-2.14, 3.69, 31.32], [-0.12, 2.68, 31.22], [-4.02, 2.63, 30.73], [0.23, 0.51, 30.61], [-1.88, 1.56, 30.09], [-4.01, 4.62, 29.71], [0.23, 2.5, 28.99], [-1.9, 3.57, 28.97], [-5.86, 3.55, 28.38], [-3.76, 2.5, 28.32], [-1.59, 1.42, 27.68], [-4.34, 4.78, 27.28], [-2.16, 3.7, 26.67], [-0.06, 2.65, 26.53], [-4.05, 2.65, 26.04], [0.23, 0.51, 25.92], [-1.95, 1.59, 25.28], [-3.98, 4.61, 24.91], [0.22, 2.51, 24.24], [-1.86, 3.55, 24.19], [-5.89, 3.55, 23.67], [-3.76, 2.51, 23.58], [-1.59, 1.38, 22.83], [-4.4, 4.81, 22.52], [-2.16, 3.72, 21.98], [-0.05, 2.64, 21.57], [-3.97, 2.76, 21.34], [0.12, 0.33, 21.3], [-1.86, 1.7, 20.38], [-4.56, 4.79, 20.19], [-0.54, 6.88, 31.32], [1.47, 5.87, 31.22], [-2.42, 5.82, 30.73], [1.82, 3.7, 30.61], [-0.28, 4.75, 30.09], [-2.42, 7.81, 29.71], [1.82, 5.7, 28.99], [-0.3, 6.76, 28.97], [-4.26, 6.74, 28.38], [-2.16, 5.69, 28.32], [0.0, 4.61, 27.68], [-2.74, 7.98, 27.28], [-0.57, 6.89, 26.67], [1.53, 5.84, 26.53], [-2.46, 5.84, 26.04], [1.83, 3.7, 25.92], [-0.35, 4.79, 25.28], [-2.38, 7.79, 24.91], [1.81, 5.7, 24.28], [-0.27, 6.74, 24.13], [-4.3, 6.78, 23.62], [-2.18, 5.69, 23.55], [0.04, 4.64, 22.82], [-2.7, 7.95, 22.54], [-0.61, 6.93, 21.9], [1.23, 5.96, 21.26], [-2.62, 5.86, 21.29], [1.84, 3.84, 21.15], [-0.68, 4.76, 20.48], [-2.1, 7.83, 20.2]], "relaxed_positions_A": [[-1.59, 4.79, 7.28], [-3.19, 3.19, 7.08], [-3.19, 3.19, 9.44], [-1.59, 4.79, 9.42], [-1.6, 4.79, 11.69], [-3.19, 3.19, 11.69], [-3.18, 3.19, 13.98], [-1.6, 4.79, 13.95], [-1.57, 4.79, 16.23], [-3.18, 3.19, 16.31], [-3.17, 3.21, 18.64], [-1.55, 4.77, 18.46], [-1.59, 7.98, 7.28], [-3.19, 6.38, 7.08], [-3.19, 6.38, 9.44], [-1.59, 7.98, 9.42], [-1.6, 7.98, 11.69], [-3.19, 6.38, 11.69], [-3.19, 6.38, 13.98], [-1.59, 7.98, 13.94], [-1.6, 7.99, 16.23], [-3.18, 6.38, 16.27], [-3.23, 6.38, 18.55], [-1.6, 7.98, 18.37], [-4.78, 4.79, 7.28], [-6.38, 3.19, 7.08], [-6.38, 3.19, 9.44], [-4.78, 4.79, 9.42], [-4.79, 4.79, 11.69], [0.0, 0.0, 11.69], [-0.0, 0.0, 13.97], [-4.79, 4.79, 13.94], [-4.79, 4.78, 16.22], [-0.0, 0.01, 16.28], [3.15, 6.37, 18.66], [-4.81, 4.76, 18.34], [1.6, 4.79, 7.28], [0.01, 3.19, 7.08], [0.0, 3.19, 9.44], [1.6, 4.79, 9.42], [1.6, 4.79, 11.69], [0.0, 3.19, 11.69], [0.0, 3.2, 13.98], [1.6, 4.79, 13.91], [1.59, 4.79, 16.19], [0.0, 3.19, 16.3], [0.06, 3.19, 18.67], [1.61, 4.81, 18.29], [-1.59, 1.6, 7.28], [0.01, 6.38, 7.08], [0.0, 6.38, 9.44], [-1.59, 1.6, 9.42], [-1.6, 1.6, 11.69], [0.0, 6.38, 11.69], [-0.0, 6.39, 13.98], [-1.59, 1.6, 13.96], [-1.59, 1.6, 16.26], [0.0, 6.39, 16.3], [-0.01, 6.4, 18.66], [-1.59, 1.63, 18.45], [-2.15, 3.66, 31.36], [-0.14, 2.65, 31.26], [-4.03, 2.6, 30.77], [0.21, 0.48, 30.65], [-1.9, 1.53, 30.13], [-4.03, 4.59, 29.75], [0.21, 2.48, 29.03], [-1.91, 3.54, 29.01], [-5.87, 3.52, 28.42], [-3.78, 2.47, 28.36], [-1.61, 1.39, 27.72], [-4.35, 4.76, 27.32], [-2.18, 3.67, 26.71], [-0.08, 2.62, 26.57], [-4.07, 2.62, 26.08], [0.22, 0.48, 25.96], [-1.99, 1.57, 25.32], [-4.01, 4.59, 24.93], [0.18, 2.49, 24.27], [-1.89, 3.52, 24.23], [-5.91, 3.52, 23.7], [-3.78, 2.48, 23.61], [-1.61, 1.35, 22.85], [-4.41, 4.78, 22.56], [-2.17, 3.69, 22.04], [-0.07, 2.62, 21.57], [-3.97, 2.73, 21.35], [0.11, 0.31, 21.34], [-1.88, 1.67, 20.4], [-4.56, 4.76, 20.22], [-0.56, 6.85, 31.36], [1.46, 5.84, 31.26], [-2.44, 5.79, 30.77], [1.81, 3.67, 30.65], [-0.3, 4.73, 30.13], [-2.43, 7.79, 29.75], [1.81, 5.67, 29.03], [-0.32, 6.73, 29.01], [-4.28, 6.71, 28.42], [-2.18, 5.66, 28.36], [-0.01, 4.58, 27.72], [-2.76, 7.95, 27.32], [-0.58, 6.86, 26.71], [1.52, 5.81, 26.57], [-2.47, 5.81, 26.08], [1.81, 3.67, 25.96], [-0.38, 4.77, 25.31], [-2.4, 7.76, 24.93], [1.78, 5.68, 24.32], [-0.29, 6.71, 24.15], [-4.32, 6.76, 23.66], [-2.2, 5.66, 23.59], [0.02, 4.61, 22.84], [-2.73, 7.92, 22.57], [-0.63, 6.9, 21.91], [1.22, 5.92, 21.28], [-2.65, 5.83, 21.31], [1.8, 3.81, 21.22], [-0.73, 4.73, 20.49], [-2.16, 7.83, 20.24]], "largest_force_eV_per_A": 0.03}, "notes_on_the_results": {"warnings": ["Co₂Si relaxed to a volume 6% under that of the measured structure from which it started."]}, "run_times": ["structure search with the learned potential PET-MAD and D3 (120 atoms): 246 s on 16 vCPUs (AMD EPYC).", "r²SCAN+rVV10 relaxation of a slab in our DFT code, 7 runs (60 to 120 atoms): 75 to 504 s each on 16 vCPUs (Intel Xeon).", "r²SCAN+rVV10 single point of a slab in our DFT code, 7 runs (60 to 120 atoms): 103 to 831 s each on 16 vCPUs (Intel Xeon)."]}